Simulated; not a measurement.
{"formula": "Ag2SbTeSe4", "space_group": "C2/c", "property": "relaxed structure and formation energy", "method": {"name": "r²SCAN", "program": "dft", "known_error": "On compounds other than oxides and halides in our tests, it missed measured formation enthalpies by 0.06 eV per atom and volumes by 1.6% on average. Its competing phases and elements may have used any of our builds. Put on one zero, their energies agreed within 0.13 meV per atom in nine of ten, but about one magnetic run in fifty ended in another state."}, "notes": ["A learned potential took the relaxation's first steps, and DFT finished it. No distortion of lower symmetry was looked for, except any that an order of spins or orbitals brings, so the crystal may be unstable against one.", "The values with spin–orbit coupling rest on a further run, with no atom moved. All the others leave it out.", "The hull is built from a list of measured and predicted phases of these elements, in the same method. Most of those were relaxed by a learned potential and then loosely by DFT, which in a few left the potential's cell as it was.", "In our tests the cohesive energies of 22 transition metals missed by 0.4 eV per atom on average, and a compound carries its elements' errors in proportion.", "The states at the Fermi level are averaged over about 0.1 eV.", "A label such as Ag1 counts that element's sites, in the structure's order.", "Our list of phases has no other structure of this formula, so none was compared."], "values": {"formation_energy_eV_per_atom": -0.092, "energy_above_hull_meV_per_atom": 62, "cohesive_energy_eV_per_atom": 2.68, "band_gap_eV": 0.0, "states_at_fermi_level_per_eV_per_atom": 0.36, "unenhanced_sommerfeld_coefficient_mJ_per_K2_per_mol_of_atoms": 0.85, "density_g_per_cm3": 6.68, "volume_Å3_per_atom": 24.27, "magnetic_order": "none", "formation_energy_with_spin_orbit_eV_per_atom": -0.088, "band_gap_with_spin_orbit_eV": 0.0, "states_at_fermi_level_with_spin_orbit_per_eV_per_atom": 0.36, "dimensions_of_bonding": 3, "is_polar": false, "nearest_neighbours_Å": {"Ag–Se": 2.63, "Te–Se": 2.8, "Sb–Se": 2.9}, "neighbours": {"Ag1": "6 Se (2 at 2.80, 2 at 2.82 and 2 at 3.09 Å) [AgSe₆ octahedron, uneven bonds, angles 83 to 97°]", "Ag2": "6 Se (2 at 2.63, 2 at 2.85 and 2 at 2.96 Å) [AgSe₆ octahedron, uneven bonds, angles 83 to 97°]", "Sb": "6 Se (4 at 2.90 and 2 at 2.91 Å) [SbSe₆ octahedron, angles 83 to 97°]", "Te": "4 Se (2 at 2.80 and 2 at 2.81 Å) [TeSe₄ square]", "Se1": "3 Ag (1 at 2.63, 1 at 2.80 and 1 at 2.96 Å), 1 Te at 2.80 Å and 1 Sb at 2.90 Å", "Se2": "1 Te at 2.81 Å, 3 Ag (1 at 2.82, 1 at 2.85 and 1 at 3.09 Å) and 2 Sb at 2.90 and 2.91 Å"}, "lowest_mixture_of_other_formulas": [{"formula": "AgSbSe2", "space_group": "C2/c", "share_of_atoms": 0.5, "formation_energy_eV_per_atom": -0.242, "structure_is_by_analogy": true}, {"formula": "Ag2TeSe3", "space_group": "Cc", "share_of_atoms": 0.25, "formation_energy_eV_per_atom": -0.082, "structure_is_by_analogy": true}, {"formula": "AgSe2", "space_group": "Pnnm", "share_of_atoms": 0.125, "formation_energy_eV_per_atom": -0.088, "structure_is_by_analogy": true}, {"formula": "Te2Se", "space_group": "C2", "share_of_atoms": 0.125, "formation_energy_eV_per_atom": -0.015, "structure_is_from": "our own calculations"}], "energy_above_that_mixture_meV_per_atom": 62}, "structure": {"cell": {"a": 11.441, "b": 11.313, "c": 8.157, "beta": 132.65}, "sites": [["Ag", "4a", 0, 0, 0], ["Ag", "4c", 0.25, 0.25, 0], ["Sb", "4b", 0, 0.5, 0], ["Te", "4d", 0.25, 0.25, 0.5], ["Se", "8f", 0.0365, 0.2457, 0.561], ["Se", "8f", 0.2461, 0.4982, 0.4844]], "relaxed_in": "r²SCAN", "before_relaxation": {"source": "a calculated one from the Alexandria database", "space_group": "C2/c", "cell": {"a": 11.533, "b": 11.448, "c": 8.162, "beta": 133.09}, "sites": [["Ag", "4a", 0, 0, 0], ["Ag", "4c", 0.25, 0.25, 0], ["Sb", "4b", 0, 0.5, 0], ["Te", "4d", 0.25, 0.25, 0.5], ["Se", "8f", 0.0309, 0.2465, 0.5521], ["Se", "8f", 0.2478, 0.4978, 0.4892]]}}, "notes_on_the_results": {"notes": ["Through its 6 Se, Ag1 shares edges with 6 Ag, 2 Sb and 2 Te, and corners with 6 Sb and 2 Te. Through its 6 Se, Ag2 shares edges with 6 Ag and 4 Sb, and corners with 6 Te. Through its 6 Se, Sb shares edges with 6 Ag, 2 Sb and 2 Te, and corners with 6 Ag and 2 Te. Through its 4 Se, Te shares edges with 2 Ag and 2 Sb, and corners with 8 Ag and 2 Sb.", "The formation energy is relative to fcc Ag, rhombohedral Sb, trigonal Te and trigonal Se.", "No lower state came from starting with parallel or opposed spins."]}, "run_times": {"relaxation_and_ground_state": ["The learned potential PET-MAD, first guess at the structure, which DFT may not use (16 atoms): 12 s on 4 vCPUs (AMD EPYC).", "r²SCAN single point (16 atoms, 3×3×3 k-mesh, spin-polarised): 28 s on 4 vCPUs (AMD EPYC).", "r²SCAN single point, 11 runs: from 9 s (16 atoms, 105 k-points, light settings) to 67 s (32 atoms, 64 k-points, spin-polarised, light settings) on 16 vCPUs (AMD EPYC), summing to 4.7 min.", "r²SCAN relaxation (16 atoms, 5×5×5 k-mesh, 6 steps): 33 s on 16 vCPUs (AMD EPYC).", "r²SCAN single point with band energies (16 atoms, 5×5×5 k-mesh, bands at 150 k-points): 32 s on 16 vCPUs (AMD EPYC).", "r²SCAN single point with density of states (16 atoms, 48 k-points, 384-point k-mesh for the density of states): 24 s on 16 vCPUs (AMD EPYC).", "r²SCAN+SOC single point with density of states (16 atoms, 48 k-points, 384-point k-mesh for the density of states): 76 s on 16 vCPUs (AMD EPYC).", "Together these used 2.0 vCPU-hours."]}}